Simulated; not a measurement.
{"formula": "BAs", "space_group": "F-43m", "property": "relaxed structure and ground state", "method": {"name": "SCAN", "program": "VASP 6.6.1", "in_general": "The crystal is relaxed with density functional theory in VASP, a plane-wave PAW code, using SCAN, a meta-GGA functional, with spin. DFT starts from a learned potential's guess (PET-MAD or PET-OMat) where that lies near the starting structure, and from the starting structure too where the guess goes far. A few collinear magnetic orders are tried wherever a moment survives, and the relaxation keeps the starting symmetry unless such an order lowers it. All this is at 0 K, for perfectly ordered crystals, without zero-point energy, spin–orbit coupling, a Hubbard U or long-range dispersion forces. VASP gives the energies, forces and stresses, and our own optimiser moves the atoms and the cell, with the stress corrected for the finite cutoff."}, "structure": {"cell": {"a": 4.775}, "sites": [["B", "4a", 0, 0, 0], ["As", "4c", 0.25, 0.25, 0.25]], "relaxed_in": "SCAN", "starting_structure": "a measured one from the Crystallography Open Database", "before_relaxation": {"space_group": "F-43m", "cell": {"a": 4.777}, "sites": [["B", "4a", 0, 0, 0], ["As", "4c", 0.25, 0.25, 0.25]]}}, "values": {"volume_Å3_per_atom": 13.61, "density_g_per_cm3": 5.23, "formation_energy_eV_per_atom": -0.099, "band_gap_eV": 1.41, "least_direct_gap_eV": 3.56, "magnetic_order": "none"}, "measured": ["Measured at an unlisted temperature: a = 4.777 Å (Wyckoff, Crystal Structures, volume 1, 1963; COD 9008833). The relaxed volume is 0.1% smaller."], "notes_on_the_results": {"notes": ["Relaxed BAs: space group F-43m, 2 atoms in the primitive cell, 13.61 Å³ per atom, 5.23 g/cm³", "Neighbours: B has 4 As at 2.07 Å. As has 4 B at 2.07 Å.", "Formation energy: −0.099 eV per atom, from α-rhombohedral B (space group R-3m) and grey As (space group R-3m).", "Magnetism: no moments survive from a start with parallel spins.", "Band gap (SCAN): 1.41 eV, indirect, from Γ to a point near k = (0.78, 0, 0). The least direct gap is 3.56 eV, at Γ. Here k is in the reciprocal axes of the conventional cell."]}, "run_times": {"this_calculation": ["VASP, SCAN single point, 2 runs (2 atoms): 13 s (6×6×6 k-mesh, spin-polarised, light settings) and 14 s (9×9×9 k-mesh) on 4 vCPUs (Intel Xeon).", "The learned potential PET-OMat, finite-difference Hessian to precondition DFT's relaxation (2 atoms): 7 s on 4 vCPUs (AMD EPYC).", "VASP, SCAN relaxation (2 atoms, 6×6×6 k-mesh, 3 steps): 33 s on 4 vCPUs (Intel Xeon).", "VASP, SCAN single point with band energies (2 atoms, 7×7×7 k-mesh, bands at 81 k-points): 55 s on 4 vCPUs (AMD EPYC).", "Together these used 8.1 vCPU-minutes."]}}